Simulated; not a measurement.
{"formula": "Sc5Pd4Au", "space_group": "P4/mmm", "property": "relaxed structure and formation energy", "method": {"name": "r²SCAN", "program": "dft", "known_error": "On alloys and other crystals with few anions or none in our tests, it missed measured formation enthalpies by 0.05 eV per atom and volumes by 1.5% on average. Its competing phases and elements may have used any of our builds. Put on one zero, their energies agreed within 0.13 meV per atom in nine of ten, but about one magnetic run in fifty ended in another state."}, "notes": ["A learned potential took the relaxation's first steps, and DFT finished it. No distortion of lower symmetry was looked for, except any that an order of spins or orbitals brings, so the crystal may be unstable against one.", "The values with spin–orbit coupling rest on a further run, with no atom moved. All the others leave it out.", "The hull is built from a list of measured and predicted phases of these elements, in the same method. Most of those were relaxed by a learned potential and then loosely by DFT, which in a few left the potential's cell as it was.", "In our tests the cohesive energies of 22 transition metals missed by 0.4 eV per atom on average, and a compound carries its elements' errors in proportion.", "The states at the Fermi level are averaged over about 0.1 eV.", "A label such as Sc1 counts that element's sites, in the structure's order.", "The formation energy is relative to hcp Sc (ferromagnetic in r²SCAN, unlike the real metal; the moments lower that metal by about 40 meV per Sc atom), fcc Pd (ferromagnetic in r²SCAN, unlike the real metal; the moments lower that metal by about 10 meV per Pd atom) and fcc Au.", "Our list of phases has no other structure of this formula, so none was compared."], "structure": {"cell": {"a": 3.312, "c": 16.562}, "sites": [["Sc", "1a", 0, 0, 0], ["Sc", "2g", 0, 0, 0.1973], ["Sc", "2g", 0, 0, 0.3948], ["Pd", "2h", 0.5, 0.5, 0.0983], ["Pd", "2h", 0.5, 0.5, 0.2959], ["Au", "1d", 0.5, 0.5, 0.5]], "relaxed_in": "r²SCAN", "before_relaxation": {"source": "a calculated one from the Alexandria database", "space_group": "P4/mmm", "cell": {"a": 3.298, "c": 16.975}, "sites": [["Sc", "1a", 0, 0, 0], ["Sc", "2g", 0, 0, 0.198], ["Sc", "2g", 0, 0, 0.3964], ["Pd", "2h", 0.5, 0.5, 0.0989], ["Pd", "2h", 0.5, 0.5, 0.2965], ["Au", "1d", 0.5, 0.5, 0.5]]}}, "values": {"formation_energy_eV_per_atom": -0.895, "energy_above_hull_meV_per_atom": 3, "cohesive_energy_eV_per_atom": 4.89, "band_gap_eV": 0.0, "states_at_fermi_level_per_eV_per_atom": 0.67, "unenhanced_sommerfeld_coefficient_mJ_per_K2_per_mol_of_atoms": 1.57, "density_g_per_cm3": 7.74, "volume_Å3_per_atom": 18.17, "magnetic_order": "none", "formation_energy_with_spin_orbit_eV_per_atom": -0.9, "band_gap_with_spin_orbit_eV": 0.0, "states_at_fermi_level_with_spin_orbit_per_eV_per_atom": 0.67, "dimensions_of_bonding": 3, "is_polar": false, "nearest_neighbours_Å": {"Sc–Pd": 2.85, "Sc–Au": 2.92}, "neighbours": {"Sc1": "8 Pd at 2.85 Å and 6 Sc (2 at 3.27 and 4 at 3.31 Å)", "Sc2": "8 Pd at 2.86 Å and 6 Sc (2 at 3.27 and 4 at 3.31 Å)", "Sc3": "4 Pd at 2.86 Å, 4 Au at 2.92 Å and 6 Sc (1 at 3.27, 4 at 3.31 and 1 at 3.48 Å)", "Pd1": "8 Sc (4 at 2.85 and 4 at 2.86 Å) and 6 Pd (1 at 3.26, 1 at 3.27 and 4 at 3.31 Å)", "Pd2": "8 Sc at 2.86 Å, 5 Pd (1 at 3.27 and 4 at 3.31 Å) and 1 Au at 3.38 Å", "Au": "8 Sc at 2.92 Å, 4 Au at 3.31 Å and 2 Pd at 3.38 Å"}, "lowest_mixture_of_other_formulas": [{"formula": "ScPd", "space_group": "Pm-3m", "share_of_atoms": 0.8, "formation_energy_eV_per_atom": -0.908, "structure_is_from": "the Materials Project"}, {"formula": "ScAu", "space_group": "Cmcm", "share_of_atoms": 0.2, "formation_energy_eV_per_atom": -0.86, "structure_is_by_analogy": true}], "energy_above_that_mixture_meV_per_atom": 3}, "notes_on_the_results": {"notes": ["The ScAu in the mixture lies 5 meV per atom below a measured form, which is in space group Pm-3m (COD 1510291).", "The relaxed crystal is itself among the listed phases, one from Alexandria.", "No lower state came from starting with parallel or opposed spins."]}, "run_times": {"relaxation_and_ground_state": ["The learned potential PET-MAD, first guess at the structure, which DFT may not use (10 atoms): 10 s on 4 vCPUs (Intel Xeon).", "r²SCAN single point, 10 runs (10 atoms): from 12 s (256 k-points, light settings) to 27 s (256 k-points, spin-polarised, light settings) on 4 vCPUs (AMD EPYC), summing to 3.2 min.", "r²SCAN single point, 2 runs (20 atoms, 128 k-points, spin-polarised, light settings): 15 to 17 s each on 16 vCPUs (AMD EPYC).", "r²SCAN relaxation, 2 runs (10 atoms, 4 steps): 11 s (256 k-points) and 14 s (484 k-points) on 16 vCPUs (AMD EPYC).", "r²SCAN single point with band energies (10 atoms, 288 k-points, bands at 141 k-points): 12 s on 16 vCPUs (AMD EPYC).", "r²SCAN single point with density of states (10 atoms, 98 k-points, 784-point k-mesh for the density of states): 20 s on 4 vCPUs (AMD EPYC).", "r²SCAN+SOC single point with density of states (10 atoms, 98 k-points, 784-point k-mesh for the density of states): 25 s on 16 vCPUs (AMD EPYC).", "Together these used 40 vCPU-minutes."]}}